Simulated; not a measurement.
{"formula": "LiV3O8", "space_group": "P2_1/m", "property": "electric field gradients and quadrupole couplings", "method": {"name": "r²SCAN", "program": "dft", "known_error": "In our tests on 74 crystals, 83 quadrupole couplings of various elements lay typically 10% from the measured ones, and within 25% four times in five, though small ones can be far off."}, "notes": ["The gradients are for atoms at rest. Vzz is the tensor's principal value of largest size. A coupling is the size of eQVzz/h, for the isotope's tabulated quadrupole moment Q (Stone, IAEA, INDC(NDS)-0833, 2021). A site's number counts its element's sites in the structure's order.", "The remaining notes are on the crystal's structure and ground state.", "The gap in r²SCAN is typically 20 to 30% too narrow, by our tests."], "caution": "Some of these results are doubtful; see the notes after them.", "structure": {"cell": {"a": 6.687, "b": 3.547, "c": 11.736, "beta": 104.67}, "sites": [["Li", "2e", 0.1839, 0.25, 0.1818], ["V", "2e", 0.6964, 0.25, 0.0381], ["V", "2e", 0.7304, 0.25, 0.3069], ["V", "2e", 0.8691, 0.25, 0.5808], ["O", "2e", 0.0527, 0.25, 0.4286], ["O", "2e", 0.1809, 0.25, 0.6758], ["O", "2e", 0.3928, 0.25, 0.9589], ["O", "2e", 0.5043, 0.25, 0.22], ["O", "2e", 0.6695, 0.25, 0.4506], ["O", "2e", 0.7628, 0.25, 0.6884], ["O", "2e", 0.8224, 0.25, 0.938], ["O", "2e", 0.8738, 0.25, 0.1731]], "relaxed_in": "r²SCAN", "starting_structure": "a calculated one from the Materials Project"}, "values": {"sites": {"Li": {"Vzz_1e21_V_per_m2": -0.124, "asymmetry": 0.94, "isotope": "7Li", "quadrupole_coupling_size_MHz": 0.119, "highest_NQR_line_MHz": 0.068}, "V1": {"Vzz_1e21_V_per_m2": -3.1, "asymmetry": 0.66, "Vzz_axis": "towards a neighbouring O", "isotope": "51V", "quadrupole_coupling_size_MHz": 3.89, "highest_NQR_line_MHz": 0.796}, "V2": {"Vzz_1e21_V_per_m2": 2.99, "asymmetry": 0.59, "Vzz_axis": "at 70° to its shortest bond (to O)", "isotope": "51V", "quadrupole_coupling_size_MHz": 3.76, "highest_NQR_line_MHz": 0.777}, "V3": {"Vzz_1e21_V_per_m2": 3.58, "asymmetry": 0.64, "Vzz_axis": "along a", "isotope": "51V", "quadrupole_coupling_size_MHz": 4.5, "highest_NQR_line_MHz": 0.923}, "O1": {"Vzz_1e21_V_per_m2": 5.25, "asymmetry": 0.23, "isotope": "17O", "quadrupole_coupling_size_MHz": 3.25, "highest_NQR_line_MHz": 0.964}, "O2": {"Vzz_1e21_V_per_m2": 4.03, "asymmetry": 0.84, "isotope": "17O", "quadrupole_coupling_size_MHz": 2.5, "highest_NQR_line_MHz": 0.678}, "O3": {"Vzz_1e21_V_per_m2": -5.04, "asymmetry": 0.86, "isotope": "17O", "quadrupole_coupling_size_MHz": 3.12, "highest_NQR_line_MHz": 0.845}, "O4": {"Vzz_1e21_V_per_m2": -2.28, "asymmetry": 0.29, "isotope": "17O", "quadrupole_coupling_size_MHz": 1.41, "highest_NQR_line_MHz": 0.416}, "O5": {"Vzz_1e21_V_per_m2": -2.96, "asymmetry": 0.39, "isotope": "17O", "quadrupole_coupling_size_MHz": 1.83, "highest_NQR_line_MHz": 0.534}, "O6": {"Vzz_1e21_V_per_m2": 1.43, "asymmetry": 0.85, "isotope": "17O", "quadrupole_coupling_size_MHz": 0.883, "highest_NQR_line_MHz": 0.239}, "O7": {"Vzz_1e21_V_per_m2": -1.61, "asymmetry": 0.82, "isotope": "17O", "quadrupole_coupling_size_MHz": 0.996, "highest_NQR_line_MHz": 0.272}, "O8": {"Vzz_1e21_V_per_m2": -2.39, "asymmetry": 0.67, "isotope": "17O", "quadrupole_coupling_size_MHz": 1.48, "highest_NQR_line_MHz": 0.414}}}, "ground_state": {"method": "r²SCAN", "program": "dft", "energy_above_hull_meV_per_atom": 0, "magnetic_order": "none"}, "notes_on_the_results": {"notes": ["By Löwdin's projections, V1's d orbitals hold 3.23 electrons, and dxy + dx²−y² − (dxz + dyz)/2 − dz² is −0.06, with z along the axis of Vzz; V2's d orbitals hold 3.19 electrons, and dxy + dx²−y² − (dxz + dyz)/2 − dz² is +0.10, with z along the axis of Vzz; V3's d orbitals hold 3.21 electrons, and dxy + dx²−y² − (dxz + dyz)/2 − dz² is +0.05, with z along the axis of Vzz. These counts move charge from anions to cations, so they compare only between sites with like neighbours, and to about 0.03 electron. A positive imbalance makes Vzz more positive, but uneven p orbitals, which aren't counted, often outweigh it.", "Where the asymmetry is near 1, Vzz's sign and axis say little."]}, "run_times": {"this_property": ["r²SCAN single point with electric field gradients (24 atoms, 144 k-points): 12 s on 16 vCPUs (AMD EPYC).", "r²SCAN single point (24 atoms, 144 k-points): 14 s on 16 vCPUs (AMD EPYC).", "Together these used 6.9 vCPU-minutes."]}}